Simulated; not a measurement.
{"formula": "CuPSe", "space_group": "Pnma", "property": "surface energy and work function", "of": {"face": "(0 1 1)", "termination": "CuP, with Se at 0.17 Å beneath it as cut"}, "method": {"name": "r²SCAN on a slab", "program": "dft", "known_error": "In our r²SCAN tests, work functions were 0.2 eV too low on average and up to 0.7 (37 faces of 16 crystals), and five elements' mean surface energies within 21% of measurement; compounds' are untested."}, "notes": ["The surface stress is rough: in our test on one face of a metal, it went from 0.8 to 1.9 N/m with the mesh and the thickness.", "The cut breaks 5.3 Cu–Se (2.40 Å) and 2.6 P–P (2.33 Å) bonds per nm², for the two new faces together.", "The slab is bare and stoichiometric. A learned potential (PET-OMat) chose its cut and starting positions, from which r²SCAN relaxed it. A reconstruction may have been missed, and no other thickness was tried.", "The remaining notes are on the crystal's structure and ground state.", "r²SCAN puts Cu's and Ag's filled d levels too high, so such a compound's gap is typically 0.6 to 1.1 eV too narrow, and can close."], "caution": "Some of these results are doubtful; see the notes after them.", "values": {"surface_energy_J_per_m2": 0.35, "work_function_eV": 5.31, "tensile_surface_stress_averaged_over_directions_N_per_m": 0.8, "outer_atoms_move_out_from_slab_middle_A": {"P": -0.05, "Cu": -0.58}}, "structure": {"cell": {"a": 11.521, "b": 3.723, "c": 5.409}, "sites": [["Cu", "4c", 0.1551, 0.25, 0.1083], ["P", "4c", 0.0109, 0.25, 0.3727], ["Se", "4c", 0.336, 0.25, 0.3279]], "relaxed_in": "r²SCAN", "starting_structure": "a guess, made by putting other elements into another crystal's structure, and relaxing or resizing it with learned potentials", "slab": {"atoms": 48, "thickness_A": 12.3, "surface_cell": {"a": 6.57, "b": 11.52, "gamma": 90.0}}}, "ground_state": {"method": "r²SCAN", "program": "dft", "energy_above_hull_meV_per_atom": 6, "magnetic_order": "none"}, "notes_on_the_results": {"notes": ["The atoms of so soft a crystal can stay where the learned potential left them, with forces under the limit, so the outer atoms' moves are unsure."]}, "run_times": {"this_property": ["The learned potential PET-OMat, first guess at the structure, which DFT may not use (12 atoms): 10 s on 4 vCPUs (AMD EPYC).", "The learned potential PET-OMat, screening and relaxations of candidate slabs, 3 runs (at most 112 atoms): from 53 s (1 face) to 5.0 min (13 faces) on 16 vCPUs (AMD EPYC), summing to 6.9 min.", "r²SCAN relaxation in a fixed cell, 3 runs (cell with vacuum): from 19 s (12 atoms, 70 k-points, 6 steps) to 1.8 min (48 atoms, 24 k-points, 7 steps) on 16 vCPUs (AMD EPYC), summing to 3.0 min.", "r²SCAN single point (12 atoms, 150 k-points, cell with vacuum): 58 s on 4 vCPUs (AMD EPYC).", "r²SCAN single point, 5 runs: from 20 s (12 atoms, 900 k-points) to 62 s (48 atoms, 45 k-points, cell with vacuum) on 16 vCPUs (AMD EPYC), summing to 3.0 min.", "Together these used 3.5 vCPU-hours.", "These runs were for 3 cuts of its faces together."]}}